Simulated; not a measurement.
{"material": "Pnnm NiSb₂(010) on I4/mcm Fe₂B(001)", "family": "joints between two conductors", "design": {"substrate": "Fe2B", "film": "NiSb2", "fit": 1}, "method": "One abrupt interface between two stoichiometric slabs in vacuum, at 0 K, with the film strained to the substrate. Indices are on the axes of each space group's standard setting. Each crystal was relaxed beforehand in r²SCAN+rVV10 in VASP. The learned potential PET-MAD ranked its faces and endings, and with D3 chose the arrangement, and but for magnetic metals and some other magnets set the film's thinning and inner displacements and each slab's far face, which DFT holds as they are. r²SCAN+rVV10 in our DFT code (PAW, 480 eV, dipole correction) relaxed up to 6 Å on each side of the interface, and the same atoms of each slab alone, for up to three pairs of endings. The values are those of the pair with the highest work of separation less the cost of its two cuts, which is the potential's less what the bare slabs gain in DFT.", "check_against_measurements": {"summary": "The works were compared with published values for 30 pairs. The 6 pairs of solid elements, whose values rest on estimated surface energies, were 0.27 J/m² off (root mean square), but the 24 of a metal on a carbide, nitride or boride, mostly measured as liquid drops and then raised by 28% (the median by which the solid metals' calculated surface energies exceed their liquids' measured surface tensions), were 1.3 J/m² too high on average, and their differences hardly beat predicting none (1.15 against 1.26 J/m²). The work functions of 41 faces, nearly all of elements, were 0.31 eV off, and 0.11 eV too low on average. Works between other compounds, and the distance, are unchecked. About a fifth of the library was added after this comparison: most of its magnets, ordered alloys and semimetals, every crystal of over 24 atoms, and those with Pr, Nd or a noble gas.", "properties": {"work of separation": {"bar": "missed, with an error in a change of 1.18 J/m², against a bar of 0.45 and 1.44 for predicting no change", "least_change_taken_as_resolved": "1.45 J/m²"}, "contact potential": {"bar": "missed, with an error in a change of 0.41 eV, against a bar of 0.30 and 0.82 for predicting no change", "least_change_taken_as_resolved": "0.45 eV"}}}, "warnings": ["Nothing tests how far the two crystals would react in time, or whether this interface could be grown. Other faces, endings or oxygen contents can give very different values."], "caution": "Some of these results are doubtful; see the notes after them.", "substrate": {"formula": "Fe2B", "space_group": "I4/mcm", "lattice_lengths_A": [5.081, 5.081, 4.226], "face": "(001)", "cells_in_the_ending": 1, "outer_planes_before_relaxing": "B, Fe₄ at 1.1 Å, B₂ at 2.1 Å (the cut goes through a plane of B₂, and leaves it partly filled, with B)", "on_the_relaxed_bare_face": "each element's outermost atom lies at a depth of 0.0 Å for B and 0.7 Å for Fe", "bare_work_function_eV": 5.28}, "film": {"formula": "NiSb2", "space_group": "Pnnm", "lattice_lengths_A": [5.172, 6.294, 3.848], "face": "(010)", "cells_in_the_ending": 1, "outer_planes_before_relaxing": "Sb, Ni at 0.9 Å, Sb at 1.8 Å", "on_the_relaxed_bare_face": "each element's outermost atom lies at a depth of 0.0 Å for Sb and 1.1 Å for Ni", "note": "The lattice lengths are the unstrained crystal's, and the bare levels the strained film's.", "bare_work_function_eV": 4.79}, "fit": "4 cells of NiSb₂(010) on 3 of Fe₂B(001), with [100] along [010], in 77.4 Å² and 156 atoms; the film is strained by −1.0% and −1.8% in the plane and +1.2% along its normal", "values": {"work_of_separation_J_per_m2": 2.18, "shortest_distance_across_A": 2.02, "contact_potential_eV": -0.49}, "standard_errors": {}, "definitions": {"work_of_separation_J_per_m2": "The energy to part the interface into two relaxed slabs, with the film still strained.", "shortest_distance_across_A": "The shortest distance between an atom of the substrate and one of the film.", "contact_potential_eV": "The film's work function less the substrate's, on the bare faces that join."}, "search": ["the learned potential PET-MAD, with D3's dispersion, relaxed 30 placings of 3 pairs of endings, and has a work of separation of 2.91 J/m² for this one", "Fe₂B ends, before relaxing and in one cell of its face, in B, Fe₄ at 1.1 Å, B₂ at 2.1 Å (the cut goes through a plane of B₂, and leaves it partly filled, with B)", "NiSb₂ ends, before relaxing and in one cell of its face, in Sb, Ni at 0.9 Å, Sb at 1.8 Å", "the potential has no spin, and was given Cr in place of Fe", "in the search, ferromagnetic Fe₂B kept its bulk's structure throughout"], "other_endings": ["in the same DFT with Fe₂B ending in B₂, Fe₄ at 1.1 Å, B₂ at 2.1 Å, which ranks 0.08 J/m² behind: contact potential −0.68 eV and work of separation 1.71 J/m², with a bare work function of 5.46 eV for Fe₂B and Ni–B nearest across (its joined cell's furthest atom, of Ni, moved 1.88 Å; less sure, for a rearranged joined cell)", "in the same DFT with Fe₂B ending in Fe₄, B₂ at 1.1 Å, Fe₄ at 2.1 Å, which ranks 0.36 J/m² behind: contact potential +0.03 eV and work of separation 2.22 J/m², with a bare work function of 4.76 eV for Fe₂B and Sb–Fe nearest across (its joined cell's furthest atom, of Sb, moved 0.22 Å)"], "bonding": "shortest distance across 2.02 Å (Ni–B, the film's atom first); contacts within 1.17 times their covalent radii and 0.7 Å of both atoms' shortest: Ni–B 5.2 per nm² at 2.02–2.24 Å, Ni–Fe 6.5 per nm² at 2.45–2.78 Å, Sb–Fe 18.1 per nm² at 2.54–2.90 Å, Sb–B 1.3 per nm² at 2.56 Å", "structure": {"cell_A": [[5.081, 0.0, 0.0], [0.0, 15.243, 0.0], [0.0, 0.0, 38.4]], "symbols": "B Fe Fe Fe Fe B B Fe Fe Fe Fe B B Fe Fe Fe Fe B B Fe Fe Fe Fe B B Fe Fe Fe Fe B B Fe Fe Fe Fe B B Fe Fe Fe Fe B B Fe Fe Fe Fe B B Fe Fe Fe Fe B B Fe Fe Fe Fe B B Fe Fe Fe Fe B B Fe Fe Fe Fe B B Fe Fe Fe Fe B B Fe Fe Fe Fe B B Fe Fe Fe Fe B B Fe Fe Fe Fe B B Fe Fe Fe Fe B B Fe Fe Fe Fe B Sb Ni Sb Sb Ni Sb Sb Ni Sb Sb Ni Sb Sb Ni Sb Sb Ni Sb Sb Ni Sb Sb Ni Sb Sb Ni Sb Sb Ni Sb Sb Ni Sb Sb Ni Sb Sb Ni Sb Sb Ni Sb Sb Ni Sb Sb Ni Sb", "substrate_atoms": 108, "positions_from_the_learned_potential_A": [[0.0, 0.0, 6.67], [4.23, 3.39, 7.73], [0.85, 1.69, 7.73], [1.69, 4.23, 7.73], [3.39, 0.85, 7.73], [2.54, 2.54, 8.79], [0.0, 0.0, 8.79], [1.69, 0.85, 9.84], [3.39, 4.23, 9.84], [4.23, 1.69, 9.84], [0.85, 3.39, 9.84], [0.0, 5.08, 10.9], [2.54, 2.54, 10.9], [4.23, 3.39, 11.96], [0.85, 1.69, 11.96], [1.69, 4.23, 11.96], [3.39, 0.85, 11.96], [2.54, 2.54, 13.01], [0.0, 5.08, 13.01], [1.69, 0.85, 14.07], [3.39, 4.23, 14.07], [4.23, 1.69, 14.07], [0.85, 3.39, 14.07], [0.0, 5.08, 15.13], [2.54, 2.54, 15.13], [4.23, 3.39, 16.18], [0.85, 1.69, 16.18], [1.69, 4.23, 16.18], [3.39, 0.85, 16.18], [2.54, 2.54, 17.24], [0.0, 5.08, 17.24], [1.69, 0.85, 18.3], [3.39, 4.23, 18.3], [4.23, 1.69, 18.3], [0.85, 3.39, 18.3], [2.54, 2.54, 19.35], [0.0, 5.08, 6.67], [4.23, 8.47, 7.73], [0.85, 6.77, 7.73], [1.69, 9.31, 7.73], [3.39, 5.93, 7.73], [2.54, 7.62, 8.79], [0.0, 5.08, 8.79], [1.69, 5.93, 9.84], [3.39, 9.31, 9.84], [4.23, 6.77, 9.84], [0.85, 8.47, 9.84], [0.0, 10.16, 10.9], [2.54, 7.62, 10.9], [4.23, 8.47, 11.96], [0.85, 6.77, 11.96], [1.69, 9.31, 11.96], [3.39, 5.93, 11.96], [2.54, 7.62, 13.01], [0.0, 10.16, 13.01], [1.69, 5.93, 14.07], [3.39, 9.31, 14.07], [4.23, 6.77, 14.07], [0.85, 8.47, 14.07], [0.0, 10.16, 15.13], [2.54, 7.62, 15.13], [4.23, 8.47, 16.18], [0.85, 6.77, 16.18], [1.69, 9.31, 16.18], [3.39, 5.93, 16.18], [2.54, 7.62, 17.24], [0.0, 10.16, 17.24], [1.69, 5.93, 18.3], [3.39, 9.31, 18.3], [4.23, 6.77, 18.3], [0.85, 8.47, 18.3], [2.54, 7.62, 19.35], [0.0, 10.16, 6.67], [4.23, 13.55, 7.73], [0.85, 11.85, 7.73], [1.69, 14.39, 7.73], [3.39, 11.01, 7.73], [2.54, 12.7, 8.79], [0.0, 10.16, 8.79], [1.69, 11.01, 9.84], [3.39, 14.39, 9.84], [4.23, 11.85, 9.84], [0.85, 13.55, 9.84], [0.0, 15.24, 10.9], [2.54, 12.7, 10.9], [4.23, 13.55, 11.96], [0.85, 11.85, 11.96], [1.69, 14.39, 11.96], [3.39, 11.01, 11.96], [2.54, 12.7, 13.01], [0.0, 15.24, 13.01], [1.69, 11.01, 14.07], [3.39, 14.39, 14.07], [4.23, 11.85, 14.07], [0.85, 13.55, 14.07], [0.0, 15.24, 15.13], [2.54, 12.7, 15.13], [4.23, 13.55, 16.18], [0.85, 11.85, 16.18], [1.69, 14.39, 16.18], [3.39, 11.01, 16.18], [2.54, 12.7, 17.24], [0.0, 15.24, 17.24], [1.69, 11.01, 18.3], [3.39, 14.39, 18.3], [4.23, 11.85, 18.3], [0.85, 13.55, 18.3], [2.54, 12.7, 19.35], [2.2, 4.92, 31.73], [1.03, 6.82, 30.58], [4.55, 4.92, 30.02], [2.19, 6.83, 28.43], [3.6, 4.92, 27.57], [5.03, 6.83, 26.67], [2.46, 4.87, 25.36], [1.09, 6.86, 24.48], [4.72, 4.95, 23.62], [2.56, 6.77, 22.52], [3.17, 5.82, 20.29], [0.53, 6.75, 20.49], [2.2, 8.73, 31.73], [1.03, 10.64, 30.58], [4.55, 8.73, 30.02], [2.19, 10.64, 28.43], [3.6, 8.74, 27.57], [5.03, 10.64, 26.67], [2.52, 8.82, 25.3], [1.1, 10.68, 24.32], [4.77, 8.75, 23.46], [2.3, 10.55, 21.98], [3.68, 8.45, 20.98], [0.01, 10.4, 20.22], [2.2, 12.54, 31.73], [1.03, 14.45, 30.58], [4.55, 12.54, 30.02], [2.19, 14.45, 28.43], [3.6, 12.55, 27.57], [5.03, 14.45, 26.67], [2.55, 12.56, 25.21], [1.06, 14.45, 24.33], [4.76, 12.56, 23.32], [2.25, 14.44, 22.04], [3.63, 12.55, 20.96], [0.12, 15.11, 20.2], [2.2, 1.11, 31.73], [1.03, 3.01, 30.58], [4.55, 1.11, 30.02], [2.19, 3.02, 28.43], [3.6, 1.11, 27.57], [5.03, 3.02, 26.67], [2.49, 1.08, 25.27], [1.04, 2.97, 24.44], [4.67, 1.11, 23.39], [1.98, 3.08, 22.11], [3.22, 1.29, 20.82], [4.56, 3.51, 20.51]], "relaxed_positions_A": [[0.0, 0.0, 6.67], [4.23, 3.39, 7.73], [0.85, 1.69, 7.73], [1.69, 4.23, 7.73], [3.39, 0.85, 7.73], [2.54, 2.54, 8.79], [0.0, 0.0, 8.79], [1.69, 0.85, 9.84], [3.39, 4.23, 9.84], [4.23, 1.69, 9.84], [0.85, 3.39, 9.84], [0.0, 5.08, 10.9], [2.54, 2.54, 10.9], [4.23, 3.39, 11.96], [0.85, 1.69, 11.96], [1.69, 4.23, 11.96], [3.39, 0.85, 11.96], [2.54, 2.54, 13.01], [0.0, 5.08, 13.01], [1.69, 0.84, 14.08], [3.4, 4.23, 14.07], [4.24, 1.68, 14.08], [0.84, 3.38, 14.07], [0.0, 5.07, 15.16], [2.55, 2.53, 15.09], [4.23, 3.35, 16.18], [0.88, 1.69, 16.2], [1.71, 4.19, 16.16], [3.39, 0.86, 16.22], [2.57, 2.51, 17.29], [-0.0, 5.07, 17.13], [1.65, 0.82, 18.36], [3.39, 4.24, 18.27], [4.27, 1.59, 18.42], [0.89, 3.43, 18.27], [2.54, 2.49, 19.15], [0.0, 5.08, 6.67], [4.23, 8.47, 7.73], [0.85, 6.77, 7.73], [1.69, 9.31, 7.73], [3.39, 5.93, 7.73], [2.54, 7.62, 8.79], [0.0, 5.08, 8.79], [1.69, 5.93, 9.84], [3.39, 9.31, 9.84], [4.23, 6.77, 9.84], [0.85, 8.47, 9.84], [0.0, 10.16, 10.9], [2.54, 7.62, 10.9], [4.23, 8.47, 11.96], [0.85, 6.77, 11.96], [1.69, 9.31, 11.96], [3.39, 5.93, 11.96], [2.54, 7.62, 13.01], [0.0, 10.16, 13.01], [1.69, 5.92, 14.06], [3.4, 9.32, 14.07], [4.25, 6.77, 14.07], [0.84, 8.48, 14.07], [-0.0, 10.16, 15.17], [2.54, 7.62, 15.05], [4.2, 8.46, 16.19], [0.87, 6.8, 16.16], [1.71, 9.29, 16.2], [3.36, 5.94, 16.16], [2.54, 7.64, 17.33], [-0.02, 10.17, 17.12], [1.64, 5.91, 18.23], [3.47, 9.34, 18.38], [4.27, 6.74, 18.19], [0.88, 8.58, 18.36], [2.62, 7.65, 19.2], [0.0, 10.16, 6.67], [4.23, 13.55, 7.73], [0.85, 11.85, 7.73], [1.69, 14.39, 7.73], [3.39, 11.01, 7.73], [2.54, 12.7, 8.79], [0.0, 10.16, 8.79], [1.69, 11.01, 9.84], [3.39, 14.39, 9.84], [4.23, 11.85, 9.84], [0.85, 13.55, 9.84], [0.0, 15.24, 10.9], [2.54, 12.7, 10.9], [4.23, 13.55, 11.96], [0.85, 11.85, 11.96], [1.69, 14.39, 11.96], [3.39, 11.01, 11.96], [2.54, 12.7, 13.01], [0.0, 15.24, 13.01], [1.69, 11.0, 14.07], [3.4, 14.4, 14.08], [4.23, 11.85, 14.07], [0.84, 13.55, 14.07], [-0.0, 15.24, 15.18], [2.54, 12.7, 15.1], [4.21, 13.54, 16.2], [0.85, 11.88, 16.16], [1.72, 14.39, 16.18], [3.36, 11.03, 16.18], [2.53, 12.7, 17.26], [0.0, 15.23, 17.15], [1.65, 10.99, 18.25], [3.38, 14.37, 18.36], [4.18, 11.83, 18.31], [0.83, 13.53, 18.25], [2.5, 12.67, 19.15], [2.2, 4.93, 31.73], [1.03, 6.83, 30.58], [4.55, 4.93, 30.03], [2.18, 6.84, 28.44], [3.6, 4.93, 27.58], [5.03, 6.84, 26.68], [2.48, 4.88, 25.38], [1.1, 6.85, 24.49], [4.74, 4.96, 23.65], [2.55, 6.7, 22.5], [3.15, 5.93, 20.21], [0.51, 6.84, 20.41], [2.2, 8.74, 31.73], [1.03, 10.64, 30.58], [4.55, 8.74, 30.03], [2.18, 10.65, 28.44], [3.6, 8.74, 27.58], [5.03, 10.65, 26.68], [2.54, 8.8, 25.29], [1.11, 10.68, 24.33], [4.78, 8.74, 23.47], [2.31, 10.6, 22.02], [3.65, 8.48, 21.02], [0.01, 10.48, 20.26], [2.2, 12.55, 31.73], [1.03, 14.45, 30.58], [4.55, 12.55, 30.03], [2.18, 14.46, 28.44], [3.6, 12.55, 27.58], [5.03, 14.46, 26.68], [2.56, 12.57, 25.21], [1.09, 14.47, 24.34], [4.78, 12.56, 23.33], [2.24, 14.5, 22.04], [3.56, 12.63, 20.87], [0.06, 14.97, 20.23], [2.2, 1.12, 31.73], [1.03, 3.02, 30.58], [4.55, 1.12, 30.03], [2.18, 3.03, 28.44], [3.6, 1.12, 27.58], [5.03, 3.03, 26.68], [2.52, 1.1, 25.27], [1.06, 2.99, 24.47], [4.73, 1.14, 23.41], [1.93, 3.1, 22.12], [3.23, 1.38, 20.82], [4.55, 3.6, 20.49]], "largest_force_eV_per_A": 0.05}, "notes_on_the_results": {"warnings": ["The joined cell has rearranged, moving an atom of Ni in NiSb₂ by 1.5 Å, and another search could end elsewhere."]}, "run_times": ["structure search with the learned potential PET-MAD and D3 (156 atoms): 333 s on 16 vCPUs (AMD EPYC).", "r²SCAN+rVV10 relaxation of a slab in our DFT code, 8 runs (48 to 156 atoms): 102 to 3,669 s each on 16 vCPUs (AMD EPYC, Intel Xeon).", "r²SCAN+rVV10 single point of a slab in our DFT code, 3 runs (156 atoms): 264 to 528 s each on 60 vCPUs (AMD EPYC, Intel Xeon).", "r²SCAN+rVV10 single point of a slab in our DFT code, 4 runs (48 to 108 atoms): 56 to 167 s each on 16 vCPUs (AMD EPYC, Intel Xeon).", "r²SCAN+rVV10 single point of a slab in our DFT code, with no result as it stopped with an error, 6 runs: 429 to 549 s each on 16 vCPUs (AMD EPYC, Intel Xeon)."]}